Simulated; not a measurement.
{"formula": "Rb3BaNi2F9", "space_group": "P-3m1", "property": "relaxed structure and formation energy", "method": {"name": "r²SCAN+U (U = 2.4 eV on Ni)", "program": "dft", "known_error": "On oxides and halides with a U in our tests, it missed measured formation enthalpies by 0.03 eV per atom and volumes by 1% on average. Its competing phases and elements may have used any of our builds. Put on one zero, their energies agreed within 0.13 meV per atom in nine of ten, but about one magnetic run in fifty ended in another state."}, "notes": ["A learned potential took the relaxation's first steps, and DFT finished it. No distortion of lower symmetry was looked for, except any that an order of spins or orbitals brings, so the crystal may be unstable against one.", "The hull is built from a list of measured and predicted phases of these elements, in the same method. Most of those were relaxed by a learned potential and then loosely by DFT, which in a few left the potential's cell as it was.", "The energies of the metals with a U, and of O₂, F₂ and Cl₂, each have a shift that is fitted to measured formation enthalpies.", "In our tests on fluorides of Cr and Co, the method favoured the metal's higher valence by about 0.2 eV per metal atom, which bears on the energy above the hull.", "A label such as Rb1 counts that element's sites, in the structure's order.", "The formation energy is relative to bcc Rb, bcc Ba, Ni's fitted energy and F₂'s fitted energy.", "Our list of phases has no other structure of this formula, so none was compared.", "In our tests on five chlorides and bromides, the gap in r²SCAN with a U was up to 1.5 eV too narrow. We have tested no fluoride, whose gap may be several eV too narrow.", "r²SCAN+U can choose the wrong magnetic order, or give one to a crystal that really has none."], "structure": {"cell": {"a": 5.993, "c": 8.094}, "sites": [["Rb", "1a", 0, 0, 0], ["Rb", "2d", "1/3", "2/3", 0.275], ["Ba", "1b", 0, 0, 0.5], ["Ni", "2d", "1/3", "2/3", 0.8551], ["F", "3e", 0.5, 0, 0], ["F", "6i", 0.1784, 0.8216, 0.7121]], "relaxed_in": "r²SCAN+U (U = 2.4 eV on Ni)", "before_relaxation": {"source": "a calculated one from the Alexandria database", "space_group": "P-3m1", "cell": {"a": 6.102, "c": 8.143}, "sites": [["Rb", "1a", 0, 0, 0], ["Rb", "2d", "1/3", "2/3", 0.2765], ["Ba", "1b", 0, 0, 0.5], ["Ni", "2d", "1/3", "2/3", 0.853], ["F", "3e", 0.5, 0, 0], ["F", "6i", 0.1792, 0.8208, 0.7098]]}}, "values": {"formation_energy_eV_per_atom": -2.942, "energy_above_hull_meV_per_atom": 60, "band_gap_eV": 5.38, "gap_is_direct": false, "least_direct_gap_eV": 5.4, "density_g_per_cm3": 4.5, "volume_Å3_per_atom": 16.79, "magnetic_order": "antiferromagnetic", "kind_of_order_is_decided_in_this_method": true, "net_moment_μB_per_formula_unit": 0.0, "dimensions_of_bonding": 3, "is_polar": false, "nearest_neighbours_Å": {"Ni–F": 1.98, "Ba–F": 2.53, "Rb–F": 2.82}, "neighbours": {"Rb1": "12 F (6 at 2.98 and 6 at 3.00 Å) [RbF₁₂ cuboctahedron]", "Rb2": "9 F (3 at 2.82 and 6 at 3.00 Å)", "Ba": "6 F at 2.53 Å [BaF₆ octahedron, angles 79 to 101°]", "Ni": "6 F (3 at 1.98 and 3 at 2.09 Å) [NiF₆ octahedron]", "F1": "2 Ni at 2.09 Å (180° apart) and 4 Rb (2 at 2.82 and 2 at 3.00 Å)", "F2": "1 Ni at 1.98 Å, 1 Ba at 2.53 Å and 3 Rb (1 at 2.98 and 2 at 3.00 Å)"}, "shortest_distances_of_other_pairs_Å": {"Rb–Ni": 3.4, "Rb–Ba": 3.91}, "lowest_mixture_of_other_formulas": [{"formula": "Rb3Ni2F7", "space_group": "I4/mmm", "share_of_atoms": 0.8, "formation_energy_eV_per_atom": -2.703, "structure_is_by_analogy": true}, {"formula": "BaF2", "space_group": "Fm-3m", "share_of_atoms": 0.2, "formation_energy_eV_per_atom": -4.197, "structure_is_from": "the Materials Project"}], "energy_above_that_mixture_meV_per_atom": 60}, "notes_on_the_results": {"notes": ["Through its 6 F, Ba shares corners with 6 Ni. Through its 6 F, Ni shares corners with 3 Ba and 3 Ni (Ni–F–Ni 180°). That count leaves out Rb.", "Occupations of the d shells' natural orbitals, out of 1 for each spin, with U = 2.4 eV on Ni: Ni, majority 1.00 × 5 and minority 1.00 × 3, 0.10 × 2.", "The band gap is indirect, from L to K. The least direct gap lies at a point near k = (0.31, 0.28, 0). Here k is in the reciprocal axes of the conventional cell."]}, "run_times": {"relaxation_and_ground_state": ["The learned potential PET-OMat, first guess at the structure, which DFT may not use (15 atoms): 9 s on 4 vCPUs (Intel Xeon).", "r²SCAN+U single point, 7 runs: from 9 s (15 atoms, 36 k-points, light settings) to 28 s (30 atoms, 24 k-points, spin-polarised, light settings) on 4 vCPUs (Intel Xeon), summing to 2.2 min.", "r²SCAN+U single point, 6 runs (spin-polarised): from 7 s (30 atoms, 18 k-points, light settings) to 61 s (30 atoms, 24 k-points, light settings) on 16 vCPUs (Intel Xeon), summing to 2.2 min.", "r²SCAN+U relaxation (15 atoms, 36 k-points, spin-polarised, 7 steps): 11 s on 16 vCPUs (Intel Xeon).", "r²SCAN+U single point with band energies, 3 runs (15 atoms, 240 k-points, spin-polarised): from 21 s (bands at 21 k-points) to 56 s (bands at 47 k-points) on 16 vCPUs (Intel Xeon), summing to 1.8 min.", "Together these used 77 vCPU-minutes."]}}